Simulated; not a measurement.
{"formula": "CuInHfS4", "space_group": "Imma", "property": "point defect", "of": {"defect": "F on S's site", "site": ["S", "8h", 0, 0.0093, 0.2546]}, "method": {"name": "r²SCAN supercell at one k-point, searched from several starting structures in PBEsol, corrected for its size, and set against HSE06's band edges", "program": "VASP 6.6.1, with our DFT code for the band edges and the permittivity, and pydefect 0.10.1 for the correction"}, "notes": ["Only the nearest neighbours are listed, so longer bonds may be left out.", "The remaining notes are on the crystal's structure and ground state.", "r²SCAN puts Cu's and Ag's filled d levels too high, so such a compound's gap is typically 0.6 to 1.1 eV too narrow, and can close."], "caution": "Some of these results are doubtful; see the notes after them.", "structure": {"cell": {"a": 7.321, "b": 7.398, "c": 10.643}, "sites": [["Cu", "4e", 0, 0.25, 0.6203], ["In", "4a", 0, 0, 0], ["Hf", "4c", 0.25, 0.25, 0.25], ["S", "8h", 0, 0.0093, 0.2546], ["S", "8i", 0.2469, 0.25, 0.0085]], "relaxed_in": "r²SCAN", "starting_structure": "a calculated one from the Alexandria database"}, "values": {"host_band_gap_eV": 1.3, "stable_charges": [1, 0], "further_charges_may_be_stable": true, "transition_levels": [{"charges": "+1/0", "above_valence_band_eV": 1.29, "below_conduction_band_eV": 0.01, "kind": "shallow donor"}], "formation_energy_with_fermi_level_at_valence_band_top_eV": {"+1": -0.38, "0": 0.91}, "formation_energy_with_fermi_level_in_mid_gap_eV": 0.27, "growth_for_these_energies": {"favours_the_defect": "most", "chemical_potentials_from_elements_at_0_K_eV": {"F": -4.31, "S": -1.16}, "in_equilibrium_with": ["the phases into which the crystal would decompose, in its place", "elemental Cu", "solid HfS₂ from the Materials Project", "solid CuInS₂ from the Materials Project", "solid HfF₄ from the Materials Project", "solid InS from the Materials Project"]}}, "ground_state": {"method": "r²SCAN", "program": "our DFT code", "energy_above_hull_meV_per_atom": 26, "magnetic_order": "none"}, "notes_on_the_results": {"notes": ["Charges from +1 to −1 were calculated, in a supercell of 56 atoms whose images lie 10.4 Å apart. There, at one mean-value k-point, away from Γ, VASP relaxed eleven defect structures with PBEsol, and then, with r²SCAN, the best at each charge that the defect held. A relaxation stops, often at its first step in the second functional, once it is predicted to gain under 4 meV more in the first or 8 meV in the second, and that gain is counted. One that runs out of steps may have up to 50 meV left. The size correction (after Kumagai and Oba) uses a static permittivity of 16 to 31 by axis, from our DFT code's perturbation theory with r²SCAN. That functional gives this crystal a direct gap of only 0.54 eV, so the permittivity is a rough one, from a coarse k-mesh that avoids the points of high symmetry. Of two sites it is on the one that is lowest at a charge of +1, by 0.04 eV in PBEsol. Its other charges were started only there, and on another site its levels may differ.", "Aligned by the mean electrostatic potential, HSE06's valence-band top lies 0.60 eV below r²SCAN's, and its conduction-band bottom 0.13 eV above r²SCAN's, whose gap is 0.56 eV with the supercell's settings. These values leave out spin–orbit coupling, which hardly changes the ground state's gap. Unless it is said below, a deep level stays put while those edges move, so its depth changes by that edge's shift.", "The level (+1/0) is shallow: no deeper state of its electron was found by a search that began in PBEsol, and a hydrogen-like model with a calculated band mass of 0.36 free-electron masses binds it by roughly 0.01 eV.", "At a charge of +1, it has 2 Hf at 2.15 Å and 1 In at 2.91 Å, where S had 1 Cu at 2.34 Å, 2 Hf at 2.55 Å and 1 In at 2.71 Å (of which 1 Cu is now 3.78 Å away), and lies 0.7 Å off the site, and one Cu atom has moved 0.7 Å away from the defect's site.", "These energies put the crystal 26 meV per atom above its competing phases of other formulas, which is within the functional's error, so it is taken as level with them, which narrows the chemical potentials' range or fixes them.", "At a charge of −1 the extra electrons spread widely from each of the search's usual starting structures that settled in PBEsol, whose conduction band lies too low. So four distorted starting structures were relaxed again at a k-point where that band lies 0.36 eV higher. None gave a settled structure with those electrons localised in the gap. A DX centre isn't ruled out.", "F₂ is taken as no richer than at 1000 K and 1 bar, and all else is at 0 K. With the Fermi level less than 0.38 eV above the valence-band top its energy is below zero, so it would form until it had pushed the Fermi level back."], "on_the_method": {"known_error": "Twenty donors' levels were 0.15 eV from measured ones on average, but the seven deeper than 0.1 eV were 0.4 off and the worst 1.4; formation energies were 0.5 eV off for Schottky and Frenkel pairs, nearly all in halides, and a like calculation of neutral oxygen vacancies was 0.8 eV off."}}, "run_times": {"this_property": ["Our DFT code, r²SCAN single point (14 atoms, 45 k-points): 16 s on 4 vCPUs (Intel Xeon).", "Our DFT code, HSE06 single point (14 atoms, 4×4×4 k-mesh): 1.7 min on 16 vCPUs (Intel Xeon).", "Our DFT code, r²SCAN single point with band energies (14 atoms, 4×4×4 k-mesh, bands at 4 k-points): 14 s on 4 vCPUs (Intel Xeon).", "Our DFT code, r²SCAN DFPT permittivity and Born charges with their ground state (14 atoms, 3×3×3 k-mesh): 4.8 min on 16 vCPUs (Intel Xeon).", "Our DFT code, r²SCAN DFPT Γ-point phonons with their ground state (14 atoms, 3×3×3 k-mesh): 13 min on 16 vCPUs (Intel Xeon).", "pydefect, finite-size charge corrections, 10 runs: 2 s each on 4 vCPUs, summing to 20 s.", "Its runs, timed or not, include those on the perfect crystal, and any on an element, but not those behind its hull of competing phases."]}}